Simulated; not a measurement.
{"solid": "NiSi2", "about": "A candidate conductor for atomic layer deposition. It was relaxed from a database's structure, with no shaking. No other forms were searched, so this needn't be the lowest or the usual one.", "method": "Plane-wave PAW DFT, with no Hubbard U or spin–orbit coupling. rev-vdW-DF2 made the structures, and the other functionals are single points on those. Each energy had a search for lower electronic states, and is extrapolated to no smearing. optB88-vdW is close kin to rev-vdW-DF2, so their agreement shows little, and RPBE has no dispersion, which leaves layered and molecular crystals strained or unbound. Every functional's thermal terms come from rev-vdW-DF2's harmonic phonons (by phonopy), at a fixed volume, with no electronic, magnetic or configurational entropy. Melting, sublimation and other changes of phase are ignored.", "lab_check": "Against 26 measured enthalpies of formation of silicides and aluminides, the mean absolute error was 0.032 eV an atom (5.9% of the mean size) in rev-vdW-DF2, 0.046 (8.6%) in r²SCAN+rVV10, 0.049 (9.1%) in optB88-vdW and 0.026 (4.8%) in RPBE. In rev-vdW-DF2, 226 differences between them of over 0.1 eV an atom (0.29 on average) were 15% off, and 100% had the right sign. So rev-vdW-DF2 met our pass mark (0.07 eV an atom and 15%, with differences under 50% off and 85% right in sign). Other solids weren't checked.", "formation_in_eV_an_atom": {"from": "solid Ni and solid Si", "static_energy": {"rev-vdW-DF2": -0.322, "r²SCAN+rVV10": -0.358, "optB88-vdW": -0.242, "RPBE": -0.318}, "agreement_on_that": "The methods agree on the sign, and range over 0.12 eV an atom, or 37% of their mean.", "enthalpy_at_298_K": {"rev-vdW-DF2": -0.325, "r²SCAN+rVV10": -0.361, "optB88-vdW": -0.245, "RPBE": -0.321}, "free_energy_at_200_°C": {"rev-vdW-DF2": -0.329, "r²SCAN+rVV10": -0.365, "optB88-vdW": -0.249, "RPBE": -0.325}, "free_energy_at_300_°C": {"rev-vdW-DF2": -0.33, "r²SCAN+rVV10": -0.366, "optB88-vdW": -0.25, "RPBE": -0.326}, "free_energy_at_400_°C": {"rev-vdW-DF2": -0.331, "r²SCAN+rVV10": -0.367, "optB88-vdW": -0.251, "RPBE": -0.327}}, "in_rev-vdW-DF2": {"space_group": "Fm-3m (225)", "volume_in_Å³_an_atom": 13.4, "shortest_distances_in_Å": {"Ni–Si": 2.354, "Si–Si": 2.719}, "structure": {"cell": {"a_Å": 3.845, "b_Å": 3.845, "c_Å": 3.845, "alpha": 60.0, "beta": 60.0, "gamma": 60.0}, "fractional_positions": "Si 0.2500 0.2500 0.2500; Si 0.7500 0.7500 0.7500; Ni 0.0000 0.0000 0.0000"}, "phonons": {"atoms_in_the_supercell": 81, "highest_in_cm⁻¹_with_no_LO–TO_splitting": 380, "zero_point_energy_in_eV_an_atom": 0.048, "entropy_at_298_K_in_J/K_a_mole_of_formula_units": 68.9}}, "relaxed_in_each_other_functional": {"r²SCAN+rVV10": {"volume_changes_by_percent": -3.3}, "optB88-vdW": {"volume_changes_by_percent": 1.4}, "RPBE": {"volume_changes_by_percent": 2.3}}, "run_times": ["rev-vdW-DF2 relaxation of a crystal (3 atoms): 4 s on 16 vCPUs (AMD EPYC).", "rev-vdW-DF2 single point, with a search for lower electronic states (3 atoms): 8 s on 16 vCPUs (AMD EPYC).", "r²SCAN+rVV10 single point, with a search for lower electronic states (3 atoms): 6 s on 16 vCPUs (AMD EPYC).", "optB88-vdW single point, with a search for lower electronic states (3 atoms): 6 s on 16 vCPUs (AMD EPYC).", "RPBE single point, with a search for lower electronic states (3 atoms): 6 s on 16 vCPUs (AMD EPYC).", "rev-vdW-DF2 forces for phonopy's finite displacements, in the DFT code (81 atoms): 154 s on 16 vCPUs (AMD EPYC).", "r²SCAN+rVV10 relaxation of a crystal (3 atoms): 5 s on 16 vCPUs (AMD EPYC).", "optB88-vdW relaxation of a crystal (3 atoms): 5 s on 16 vCPUs (AMD EPYC).", "RPBE relaxation of a crystal (3 atoms): 4 s on 16 vCPUs (AMD EPYC)."]}